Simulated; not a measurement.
{"formula": "AgInTeS", "space_group": "Cc", "property": "point defect", "of": {"defect": "Te on S's site"}, "method": {"name": "HSE06 supercell at one k-point, with the atoms held where r²SCAN+rVV10 left them after a search in PBEsol, and corrected for its size", "program": "VASP 6.6.1, with our DFT code for the band gap and the permittivities, and pydefect 0.10.1 for the correction"}, "notes": ["Charges from +2 to −2 were calculated, in a supercell of 48 atoms whose images lie 11.4 Å apart. There, at one mean-value k-point, away from Γ, VASP relaxed 15 defect structures with PBEsol, and then, with r²SCAN+rVV10, the best at each charge that the defect held. A relaxation stops, often at its first step in the second functional, once it is predicted to gain under 4 meV more in the first or 8 meV in the second, and that gain is counted. One that runs out of steps may have up to 50 meV left. The size correction (after Kumagai and Oba) uses a static permittivity of 10.8 to 12.1 by axis.", "An electron that might trap itself beside it wasn't sought. Only the nearest neighbours are listed, so longer bonds may be left out.", "The remaining notes are on the crystal's structure and ground state.", "r²SCAN+rVV10 puts Cu's and Ag's filled d levels too high, so such a compound's gap is typically 0.6 to 1.1 eV too narrow, and can close."], "structure": {"cell": {"a": 8.691, "b": 8.729, "c": 7.32, "beta": 124.99}, "sites": [["Ag", "4a", 0, 0.1568, 0], ["In", "4a", 0.0345, 0.3861, 0.5001], ["Te", "4a", 0.1433, 0.1172, 0.7469], ["S", "4a", 0.1464, 0.3856, 0.2531]], "relaxed_in": "r²SCAN+rVV10", "starting_structure": "a calculated one from the Open Quantum Materials Database"}, "values": {"host_band_gap_eV": 1.15, "stable_charges": [0], "transition_levels": []}, "ground_state": {"method": "r²SCAN+rVV10", "program": "our DFT code", "energy_above_hull_meV_per_atom": 34, "magnetic_order": "none"}, "repeats": [{"of": "the study of a defect in HSE06", "report": ["Our DFT code repeated one HSE06 run for each charge that counts, on the structure that was picked from VASP's runs, with its own PAW files. Counting from the valence-band top, it has no level in the gap. VASP's values are in brackets. The gap, the step from the supercell's k-point to the true valence-band top and the permittivity weren't repeated. Our DFT code's orbitals weren't examined, so VASP's runs decide which states count.", "VASP finds no donor level, and the states that our DFT code repeated give none. VASP finds no acceptor level, and the states that our DFT code repeated give none."], "run_times": {"this_calculation": ["Our DFT code, HSE06 single point, 3 runs (48 atoms, 1 k-point): from 90 s to 4.8 min (spin-polarised, charged cell) on 16 vCPUs (Intel Xeon), summing to 9.2 min.", "pydefect, finite-size charge corrections: 2 s on 4 vCPUs (AMD EPYC).", "Our DFT code, r²SCAN+rVV10 single point with band energies (8 atoms, 80 k-points, bands at 26 k-points): 20 s on 4 vCPUs (Intel Xeon).", "Together these used 2.5 vCPU-hours."]}}], "notes_on_the_results": {"notes": ["VASP then ran HSE06 on two of the defect's structures and on the perfect cell, with the atoms held. Those are the states that were stable in r²SCAN or might become so, and the hybrid hasn't tested any other charge. The valence-band top is the perfect cell's highest level, moved by r²SCAN's step from its k-point to the true top, and the gap of 1.2 eV is HSE06's by our DFT code. These values leave out spin–orbit coupling, which narrows the ground state's gap by 0.05 eV.", "The defect is neutral at every Fermi level, with no level found in the gap. No positive state was found to be stable in the gap (though the crossing (+1/0) lies only 0.16 eV inside the valence band). No negative state was found to be stable in the gap.", "Counting from the valence-band top, the study from r²SCAN+rVV10's energies, in the same gap, has no level in the gap.", "At a charge of 0, it has 2 Ag at 2.73 to 2.77 Å and 2 In at 2.78 Å, where S had 2 In at 2.50 Å and 2 Ag at 2.52 to 2.55 Å."], "on_the_method": {"known_error": "This sort of defect wasn't checked systematically, but donors' levels deeper than 0.1 eV were 0.3 eV from measured ones on average, and anion vacancies' 0.5 eV."}}, "run_times": {"this_property": ["Our DFT code, r²SCAN single point, 2 runs (8 atoms): 7 s (45 k-points) and 15 s (180 k-points) on 4 vCPUs (AMD EPYC).", "Our DFT code, r²SCAN single point with band energies (8 atoms, 5×5×5 k-mesh, bands at 171 k-points): 21 s on 16 vCPUs (AMD EPYC).", "Our DFT code, r²SCAN single point with band energies (8 atoms, 5×5×5 k-mesh, bands at 5 k-points): 23 s on 4 vCPUs (AMD EPYC).", "Our DFT code, HSE06 single point with band energies (8 atoms, 75 k-points, bands at 1 k-point): 2.2 min on 16 vCPUs (AMD EPYC).", "Our DFT code, HSE06 single point (8 atoms, 75 k-points): 1.8 min on 16 vCPUs (AMD EPYC).", "Our DFT code, r²SCAN single point with band energies (8 atoms, 80 k-points, bands at 4 k-points): 12 s on 4 vCPUs (AMD EPYC).", "Our DFT code, r²SCAN DFPT Γ-point phonons, permittivity and Born charges with their ground state (8 atoms, 180 k-points, further k-points of its own for the field's response): 2.6 min on 16 vCPUs (AMD EPYC).", "pydefect, finite-size charge corrections, 14 runs: 2 to 3 s each on 4 vCPUs, summing to 29 s.", "Its runs, timed or not, include those on the perfect crystal, and the semilocal search for the defect's structures."]}}